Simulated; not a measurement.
{"formula": "C19H13BrO2", "space_group": "P2_1", "property": "relaxed structure and formation energy", "method": {"name": "r²SCAN+rVV10", "program": "dft", "known_error": "On molecular and organic crystals with hydrogen in our tests, none with a Hubbard U, it put 14 formation energies 0.1 eV per atom below their measured enthalpies, and made volumes 5% too small, on average. Its competing phases and elements may have used any of our builds. Put on one zero, their energies agreed within 0.13 meV per atom in nine of ten, but about one magnetic run in fifty ended in another state."}, "notes": ["The hull is built from a list of measured and predicted phases of these elements, in the same method. Most of those were relaxed by a learned potential and then loosely by DFT, which in a few left the potential's cell as it was.", "The formation energy leaves out zero-point energy, which matters with so much hydrogen.", "The cohesive energy is relative to free atoms, and not to free molecules.", "An organic compound can lie far above the hull and still keep, since its bonds change only over high barriers.", "The groups are judged by their atoms' distances, and leave out bonds to metals.", "A label such as C1 counts that element's sites, in the structure's order.", "The formation energy is relative to graphite, H₂ molecules, O₂ molecules and solid Br₂.", "Our list of phases has no other structure of this formula, so none was compared.", "In a crystal of molecules, the gap in r²SCAN+rVV10 was typically 35 to 45% narrower than by G₀W₀ in our tests."], "values": {"formation_energy_eV_per_atom": -0.092, "energy_above_hull_meV_per_atom": 194, "cohesive_energy_eV_per_atom": 5.35, "band_gap_eV": 2.88, "gap_is_direct": true, "least_direct_gap_eV": 2.88, "density_g_per_cm3": 1.66, "volume_Å3_per_atom": 10.07, "magnetic_order": "none", "covalent_groups_of_non_metals_per_formula_unit": {"C19H13BrO2": 1}, "dimensions_of_bonding": 0, "is_polar": true, "nearest_neighbours_Å": {"C–H": 1.08, "C–O": 1.21, "C–C": 1.37, "C–Br": 1.96}, "neighbours": {"C1, C2, C3, C4, C5, C6, C8, C11, C13, C15 and C16": "1 H at 1.08 to 1.09 Å and 2 C at 1.37 to 1.42 Å (C–C–C 120 to 121°)", "C7, C9, C10, C14 and C18": "3 C at 1.37 to 1.50 Å", "C12": "1 H at 1.09 Å, 2 C at 1.50 and 1.52 Å (C–C–C 109°) and 1 Br at 1.96 Å", "C17": "1 H at 1.10 Å, 1 O at 1.46 Å and 2 C at 1.50 and 1.52 Å", "C19": "2 O at 1.21 and 1.36 Å and 1 C at 1.47 Å", "H1, H2, H3, H4, H5, H6, H7, H8, H9, H10, H11, H12 and H13": "1 C at 1.08 to 1.10 Å", "O1": "1 C at 1.21 Å", "O2": "2 C at 1.36 and 1.46 Å (119° apart)", "Br": "1 C at 1.96 Å"}, "lowest_mixture_of_other_formulas": [{"formula": "C", "share_of_atoms": 0.486}, {"formula": "CH4", "space_group": "I-43m", "share_of_atoms": 0.286, "formation_energy_eV_per_atom": -0.258, "structure_is_from": "the Materials Project"}, {"formula": "(H3O)Br·2H2O", "space_group": "Cc", "share_of_atoms": 0.157, "formation_energy_eV_per_atom": -0.978, "structure_is_from": "the Materials Project"}, {"formula": "(H3O)Br", "space_group": "R3m", "share_of_atoms": 0.071, "formation_energy_eV_per_atom": -0.827, "structure_is_from": "the Materials Project"}], "energy_above_that_mixture_meV_per_atom": 194}, "structure": {"cell": {"a": 8.283, "b": 5.507, "c": 15.675, "beta": 99.61}, "sites": [["C", "2a", 0.0251, 0.0067, 0.4284], ["C", "2a", 0.0375, 0.6397, 0.3452], ["C", "2a", 0.0519, 0.3091, 0.6164], ["C", "2a", 0.1507, 0.6438, 0.9963], ["C", "2a", 0.163, 0.5777, 0.9131], ["C", "2a", 0.1937, 0.0314, 0.4373], ["C", "2a", 0.2055, 0.6673, 0.3508], ["C", "2a", 0.2269, 0.8575, 0.0325], ["C", "2a", 0.2529, 0.7221, 0.8631], ["C", "2a", 0.2839, 0.8628, 0.3982], ["C", "2a", 0.2681, 0.6596, 0.7773], ["C", "2a", 0.313, 0.5, 0.3098], ["C", "2a", 0.3147, 0.0025, 0.9856], ["C", "2a", 0.3303, 0.9381, 0.9], ["C", "2a", 0.3584, 0.7994, 0.7302], ["C", "2a", 0.423, 0.0779, 0.8501], ["C", "2a", 0.447, 0.6492, 0.2789], ["C", "2a", 0.4398, 0.0092, 0.7677], ["C", "2a", 0.4636, 0.887, 0.4098], ["H", "2a", 0.0243, -0.0119, 0.6902], ["H", "2a", 0.0467, 0.6385, 0.5428], ["H", "2a", 0.0823, 0.5317, 0.0344], ["H", "2a", 0.1052, 0.4127, 0.8849], ["H", "2a", 0.183, 0.2865, 0.6214], ["H", "2a", 0.2156, 0.9071, 0.0982], ["H", "2a", 0.2068, 0.4975, 0.7494], ["H", "2a", 0.2575, 0.1804, 0.4738], ["H", "2a", 0.3682, 0.3608, 0.3551], ["H", "2a", 0.3736, 0.167, 0.0136], ["H", "2a", 0.3675, 0.7488, 0.6642], ["H", "2a", 0.3911, 0.7981, 0.2379], ["H", "2a", 0.4844, 0.2394, 0.8788], ["O", "2a", 0.4546, 0.5143, 0.5365], ["O", "2a", 0.4573, 0.2562, 0.6438], ["Br", "2a", 0.1903, 0.3184, 0.2121]], "relaxed_in": "r²SCAN+rVV10", "before_relaxation": {"source": "a measured one from the Crystallography Open Database", "space_group": "P2_1", "cell": {"a": 8.375, "b": 5.691, "c": 15.67, "beta": 101.54}, "sites": [["C", "2a", 0.0255, 0, 0.4275], ["C", "2a", 0.0342, 0.6468, 0.3434], ["C", "2a", 0.0525, 0.3102, 0.6179], ["C", "2a", 0.1572, 0.6819, 0.9912], ["C", "2a", 0.1737, 0.6114, 0.9105], ["C", "2a", 0.1926, 0.0251, 0.4367], ["C", "2a", 0.2006, 0.6734, 0.3494], ["C", "2a", 0.229, 0.894, 0.0262], ["C", "2a", 0.2641, 0.7483, 0.8612], ["C", "2a", 0.2799, 0.8638, 0.3977], ["C", "2a", 0.2825, 0.6791, 0.776], ["C", "2a", 0.3055, 0.5116, 0.3089], ["C", "2a", 0.3176, 0.0301, 0.9807], ["C", "2a", 0.3373, 0.9602, 0.8966], ["C", "2a", 0.3725, 0.8129, 0.7301], ["C", "2a", 0.4314, 0.092, 0.8477], ["C", "2a", 0.4374, 0.6547, 0.2783], ["C", "2a", 0.451, 0.0205, 0.7669], ["C", "2a", 0.4595, 0.8886, 0.4095], ["H", "2a", 0.0208, 0.0167, 0.6873], ["H", "2a", 0.0354, 0.6126, 0.5476], ["H", "2a", 0.0973, 0.5883, 0.024], ["H", "2a", 0.1242, 0.4692, 0.887], ["H", "2a", 0.1667, 0.2913, 0.6228], ["H", "2a", 0.2156, 0.9432, 0.0822], ["H", "2a", 0.2319, 0.5391, 0.7509], ["H", "2a", 0.2472, 0.1523, 0.4695], ["H", "2a", 0.3588, 0.396, 0.3537], ["H", "2a", 0.3661, 0.1717, 0.0055], ["H", "2a", 0.3822, 0.7661, 0.6731], ["H", "2a", 0.384, 0.7819, 0.2387], ["H", "2a", 0.482, 0.2333, 0.8715], ["O", "2a", 0.4584, 0.5124, 0.5366], ["O", "2a", 0.4641, 0.263, 0.6438], ["Br", "2a", 0.1808, 0.3401, 0.2098]]}}, "measured": ["Measured at 100 K: a = 8.375 Å, b = 5.691 Å, c = 15.670 Å and β = 101.54° (Journal of Organic Chemistry, 2012; COD 4026895). The relaxed volume is 3.7% smaller. In the measured cell, the relaxed fractional coordinates put every atom but H within 0.18 Å of its measured place, and every H within 0.34 Å. A measured place of H is often rough, above all where it was found with X-rays, which hardly see H and put it too near the atom that it is bonded to."], "notes_on_the_results": {"notes": ["DFT reaches this structure both by itself and after a learned potential has taken the relaxation's first steps. No distortion of lower symmetry was looked for, except any that an order of spins or orbitals brings, so the crystal may be unstable against one.", "The strongest bonds, judged by their lengths, form separate C₁₉H₁₃O₂Br groups, and the shortest contact between those is H–O at 2.25 Å. Between atoms other than H it is C–O at 2.87 Å.", "No moments survive from a start with parallel spins.", "The band gap is direct, at a point near k = (0.5, 0.46, −0.06). Here k is in the reciprocal axes of the conventional cell."]}, "run_times": {"relaxation_and_ground_state": ["The learned potential PET-MAD, first guess at the structure, which DFT may not use (70 atoms): 50 s on 4 vCPUs (Intel Xeon).", "r²SCAN+rVV10 single point, 2 runs (70 atoms, 12 k-points, spin-polarised): 20 to 26 s each on 16 vCPUs (Intel Xeon).", "r²SCAN+rVV10 relaxation, 3 runs (70 atoms): from 16 s (8 k-points, 11 steps) to 30 s (12 k-points, 15 steps) on 16 vCPUs (AMD EPYC), summing to 70 s.", "r²SCAN+rVV10 single point with band energies, 3 runs (70 atoms, 18 k-points): from 34 s (bands at 43 k-points) to 56 s (bands at 32 k-points) on 16 vCPUs, summing to 2.4 min.", "Together these used 73 vCPU-minutes."]}}